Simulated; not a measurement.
{"formula": "TiNiRuIr", "space_group": "Pmmm", "property": "plasma frequency and Fermi velocity", "method": {"name": "r²SCAN", "program": "The DFT code and BoltzTraP2 26.3.1", "known_error": "In our tests on 28 metals, its plasma frequencies missed the measured ones by 13% in the median and were mostly too high, most of all in the magnets Fe and FeSn, at 1.7 and 2.6 times the measured."}, "notes": ["BoltzTraP2 interpolated the bands from 595 irreducible k-points. The sums over the Fermi surface are at 300 K, without spin–orbit coupling. The plasma frequency is Drude's, unscreened. All electrons are taken to have one mean free path λ, which isn't calculated. Correlations that make electrons heavier are left out."], "structure": {"cell": {"a": 3.636, "b": 3.789, "c": 3.847}, "sites": [["Ti", "1a", 0, 0, 0], ["Ni", "1g", 0, 0.5, 0.5], ["Ru", "1f", 0.5, 0.5, 0], ["Ir", "1d", 0.5, 0, 0.5]], "relaxed_in": "r²SCAN", "starting_structure": "a calculated one from the Alexandria database"}, "values": {"plasma_frequency_eV": 5.81, "rms_fermi_velocity_1e5_m_per_s": 4.59, "resistivity_times_mean_free_path_1e-16_ohm_m2": 7.43, "lowest_plasma_frequency_eV": 4.99, "highest_plasma_frequency_eV": 6.21, "resistivity_times_mean_free_path_along_best_axis_1e-16_ohm_m2": 6.26, "resistivity_times_mean_free_path_along_worst_axis_1e-16_ohm_m2": 9.62}, "ground_state": {"method": "r²SCAN", "program": "dft", "energy_above_hull_meV_per_atom": 56, "magnetic_order": "none"}, "notes_on_the_results": {"notes": ["The plasma frequency is 6.21 eV along b, 6.16 along c and 4.99 along a, with a root mean square of 5.81. On their own k-mesh, these sums have 0.81 states per eV and atom at the Fermi level.", "The resistivity times λ is 6.26 × 10⁻¹⁶ Ω m² along b, 7.12 along c and 9.62 along a, with a harmonic mean of 7.43."]}, "run_times": {"this_property": ["r²SCAN single point with band energies, 3 runs (4 atoms, 864 k-points): from 10 s (bands at 244 k-points) to 14 s (bands at 320 k-points) on 4 vCPUs (AMD EPYC), summing to 36 s.", "BoltzTraP2, band interpolation and Boltzmann transport, 2 runs (4 atoms, 6 bands): 9 s (244 irreducible k-points) and 10 s (595 irreducible k-points) on 4 vCPUs (AMD EPYC).", "Together these used 3.7 vCPU-minutes."]}}